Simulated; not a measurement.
{"series": "On FeCl₂(10-14), one Fe atom takes one hfac after another", "what_changes": "their number", "about": "These values are gathered from the members' own records, and the series may have further members that aren't given here. A pair of members is compared in the methods that have both. The methods disagree on it if two put it in opposite orders, each by more than any stated margin, and it's otherwise too close to tell if one is within that margin. Signs are counted likewise. A percentage is null where the mean size is within the margin. Agreement between methods doesn't show that they're right.", "quantities": [{"quantity": "the energy to take up the last ligand from its acid, in eV", "methods_and_checks": ["A model of a step in thermal atomic layer etching. Materials and reagents are varied systematically, so this pair needn't be a known or workable etch. Each value is the energy of its equation's right side less the left, so a large positive one is a very unfavourable step. What isn't in square brackets is a gas. Each gas is the one written molecule, though some would condense or form dimers, as those of Al and Ga do strongly. Plane-wave PAW DFT, with no zero-point terms. Learned potentials proposed the structures, r²SCAN+rVV10 converged them, and any other method is a single point on those. RPBE has no dispersion term, so can put a state that dispersion binds, as it does a large adsorbed molecule, far too high. This sort missed our check against the temperatures at which chlorosilanes and TiCl₄ begin to etch fluoride powders, which tests only an order. Over 17 cases, the energy of an atom's whole removal from one flat face in r²SCAN+rVV10 put 28 of 38 like pairs (74%) in the measured order, where the mark was 75% and chance gives 50%. Those cases rest on seven slabs, and no other ligand or sort of surface was tested. With two or more ligands on the atom, one search alone can miss a far lower form. "], "members": [{"member": "1", "note": "[surface] + Hhfac → [Fe with 1 hfac] + HCl. hfac is hexafluoroacetylacetonate. HSE06-D3(BJ), RPBE and rev-vdW-DF2 are less sure here. Its own record lists a doubt.", "r²SCAN+rVV10": 0.2, "HSE06-D3(BJ)": 0.45, "rev-vdW-DF2": 0.39, "RPBE": 0.86}, {"member": "2", "note": "[Fe with 1 hfac] + Hhfac → [Fe with 2 hfac] + HCl. With 2 hfac, a form with a ligand on a neighbouring atom may lie lower. hfac is hexafluoroacetylacetonate. HSE06-D3(BJ), RPBE and rev-vdW-DF2 are less sure here. Its own record lists a doubt.", "r²SCAN+rVV10": 0.04, "HSE06-D3(BJ)": 0.32, "rev-vdW-DF2": 0.13, "RPBE": 1.23}], "agreement": {"margin": 0.03, "all methods but RPBE": {"on_each_member's_sign": {"agree": 2, "disagree": 0}, "on_each_pair's_order": {"agree": 1, "disagree": 0}}, "all methods": {"on_each_member's_sign": {"agree": 2, "disagree": 0}, "on_each_pair's_order": {"agree": 0, "disagree": 1}}, "HSE06-D3(BJ) against r²SCAN+rVV10": {"on_each_member's_sign": {"agree": 2, "disagree": 0}, "on_each_pair's_order": {"agree": 1, "disagree": 0}, "mean_difference": 0.265, "mean_absolute_difference_as_percent_of_the_mean_size": 220.8, "mean_absolute_difference_in_changes_between_members_as_percent_of_their_mean_size": 18.8}, "rev-vdW-DF2 against r²SCAN+rVV10": {"on_each_member's_sign": {"agree": 2, "disagree": 0}, "on_each_pair's_order": {"agree": 1, "disagree": 0}, "mean_difference": 0.14, "mean_absolute_difference_as_percent_of_the_mean_size": 116.7, "mean_absolute_difference_in_changes_between_members_as_percent_of_their_mean_size": 62.5}, "RPBE against r²SCAN+rVV10": {"on_each_member's_sign": {"agree": 2, "disagree": 0}, "on_each_pair's_order": {"agree": 0, "disagree": 1}, "mean_difference": 0.925, "mean_absolute_difference_as_percent_of_the_mean_size": 770.8, "mean_absolute_difference_in_changes_between_members_as_percent_of_their_mean_size": 331.2}}}, {"quantity": "the energy for the atom to leave with its ligands, in eV", "methods_and_checks": ["A model of a step in thermal atomic layer etching. Materials and reagents are varied systematically, so this pair needn't be a known or workable etch. Each value is the energy of its equation's right side less the left, so a large positive one is a very unfavourable step. What isn't in square brackets is a gas. Each gas is the one written molecule, though some would condense or form dimers, as those of Al and Ga do strongly. Plane-wave PAW DFT, with no zero-point terms. Learned potentials proposed the structures, r²SCAN+rVV10 converged them, and any other method is a single point on those. RPBE has no dispersion term, so can put a state that dispersion binds, as it does a large adsorbed molecule, far too high. This sort missed our check against the temperatures at which chlorosilanes and TiCl₄ begin to etch fluoride powders, which tests only an order. Over 17 cases, the energy of an atom's whole removal from one flat face in r²SCAN+rVV10 put 28 of 38 like pairs (74%) in the measured order, where the mark was 75% and chance gives 50%. Those cases rest on seven slabs, and no other ligand or sort of surface was tested. With two or more ligands on the atom, one search alone can miss a far lower form. "], "members": [{"member": "1", "note": "[Fe with 1 hfac] → [vacancy] + FeCl(hfac). HSE06-D3(BJ), RPBE and rev-vdW-DF2 are less sure here. Its own record lists a doubt.", "r²SCAN+rVV10": 1.77, "HSE06-D3(BJ)": 2.83, "rev-vdW-DF2": 0.74, "RPBE": -0.85}, {"member": "2", "note": "[Fe with 2 hfac] → [vacancy] + Fe(hfac)₂. With 2 hfac, a form with a ligand on a neighbouring atom may lie lower. HSE06-D3(BJ), RPBE and rev-vdW-DF2 are less sure here. Its own record lists a doubt.", "r²SCAN+rVV10": 1.21, "HSE06-D3(BJ)": 2.17, "rev-vdW-DF2": 0.19, "RPBE": -2.3}], "agreement": {"margin": 0.03, "all methods but RPBE": {"on_each_member's_sign": {"agree": 2, "disagree": 0}, "on_each_pair's_order": {"agree": 1, "disagree": 0}}, "all methods": {"on_each_member's_sign": {"agree": 0, "disagree": 2}, "on_each_pair's_order": {"agree": 1, "disagree": 0}}, "HSE06-D3(BJ) against r²SCAN+rVV10": {"on_each_member's_sign": {"agree": 2, "disagree": 0}, "on_each_pair's_order": {"agree": 1, "disagree": 0}, "mean_difference": 1.01, "mean_absolute_difference_as_percent_of_the_mean_size": 67.8, "mean_absolute_difference_in_changes_between_members_as_percent_of_their_mean_size": 17.9}, "rev-vdW-DF2 against r²SCAN+rVV10": {"on_each_member's_sign": {"agree": 2, "disagree": 0}, "on_each_pair's_order": {"agree": 1, "disagree": 0}, "mean_difference": -1.02, "mean_absolute_difference_as_percent_of_the_mean_size": 68.8, "mean_absolute_difference_in_changes_between_members_as_percent_of_their_mean_size": 1.8}, "RPBE against r²SCAN+rVV10": {"on_each_member's_sign": {"agree": 0, "disagree": 2}, "on_each_pair's_order": {"agree": 1, "disagree": 0}, "mean_difference": -3.06, "mean_absolute_difference_as_percent_of_the_mean_size": 205.7, "mean_absolute_difference_in_changes_between_members_as_percent_of_their_mean_size": 158.9}}}, {"quantity": "the energy of the whole removal from this site, in eV", "methods_and_checks": ["A model of a step in thermal atomic layer etching. Materials and reagents are varied systematically, so this pair needn't be a known or workable etch. Each value is the energy of its equation's right side less the left, so a large positive one is a very unfavourable step. What isn't in square brackets is a gas. Each gas is the one written molecule, though some would condense or form dimers, as those of Al and Ga do strongly. Plane-wave PAW DFT, with no zero-point terms. Learned potentials proposed the structures, r²SCAN+rVV10 converged them, and any other method is a single point on those. RPBE has no dispersion term, so can put a state that dispersion binds, as it does a large adsorbed molecule, far too high. This sort missed our check against the temperatures at which chlorosilanes and TiCl₄ begin to etch fluoride powders, which tests only an order. Over 17 cases, the energy of an atom's whole removal from one flat face in r²SCAN+rVV10 put 28 of 38 like pairs (74%) in the measured order, where the mark was 75% and chance gives 50%. Those cases rest on seven slabs, and no other ligand or sort of surface was tested. With two or more ligands on the atom, one search alone can miss a far lower form. "], "members": [{"member": "1", "note": "[surface] + Hhfac → [vacancy] + FeCl(hfac) + HCl. HSE06-D3(BJ), RPBE and rev-vdW-DF2 are less sure here. Its own record lists a doubt.", "r²SCAN+rVV10": 1.97, "HSE06-D3(BJ)": 3.29, "rev-vdW-DF2": 1.13, "RPBE": 0.01}, {"member": "2", "note": "[surface] + 2 Hhfac → [vacancy] + Fe(hfac)₂ + 2 HCl. HSE06-D3(BJ), RPBE and rev-vdW-DF2 are less sure here. Its own record lists a doubt.", "r²SCAN+rVV10": 1.46, "HSE06-D3(BJ)": 2.94, "rev-vdW-DF2": 0.71, "RPBE": -0.21}], "agreement": {"margin": 0.03, "all methods but RPBE": {"on_each_member's_sign": {"agree": 2, "disagree": 0}, "on_each_pair's_order": {"agree": 1, "disagree": 0}}, "all methods": {"on_each_member's_sign": {"agree": 0, "disagree": 1, "too_close_to_tell": 1}, "on_each_pair's_order": {"agree": 1, "disagree": 0}}, "HSE06-D3(BJ) against r²SCAN+rVV10": {"on_each_member's_sign": {"agree": 2, "disagree": 0}, "on_each_pair's_order": {"agree": 1, "disagree": 0}, "mean_difference": 1.4, "mean_absolute_difference_as_percent_of_the_mean_size": 81.6, "mean_absolute_difference_in_changes_between_members_as_percent_of_their_mean_size": 31.4}, "rev-vdW-DF2 against r²SCAN+rVV10": {"on_each_member's_sign": {"agree": 2, "disagree": 0}, "on_each_pair's_order": {"agree": 1, "disagree": 0}, "mean_difference": -0.795, "mean_absolute_difference_as_percent_of_the_mean_size": 46.4, "mean_absolute_difference_in_changes_between_members_as_percent_of_their_mean_size": 17.6}, "RPBE against r²SCAN+rVV10": {"on_each_member's_sign": {"agree": 0, "disagree": 1, "too_close_to_tell": 1}, "on_each_pair's_order": {"agree": 1, "disagree": 0}, "mean_difference": -1.81, "mean_absolute_difference_as_percent_of_the_mean_size": 105.8, "mean_absolute_difference_in_changes_between_members_as_percent_of_their_mean_size": 56.9}}}, {"quantity": "the energy of the whole removal from the bulk crystal, in eV", "methods_and_checks": ["A model of a step in thermal atomic layer etching. Materials and reagents are varied systematically, so this pair needn't be a known or workable etch. Each value is the energy of its equation's right side less the left, so a large positive one is a very unfavourable step. What isn't in square brackets is a gas. Each gas is the one written molecule, though some would condense or form dimers, as those of Al and Ga do strongly. Plane-wave PAW DFT, with no zero-point terms. Learned potentials proposed the structures, r²SCAN+rVV10 converged them, and any other method is a single point on those. RPBE has no dispersion term, so can put a state that dispersion binds, as it does a large adsorbed molecule, far too high. This sort missed our check against the temperatures at which chlorosilanes and TiCl₄ begin to etch fluoride powders, which tests only an order. Over 17 cases, the energy of an atom's whole removal from one flat face in r²SCAN+rVV10 put 28 of 38 like pairs (74%) in the measured order, where the mark was 75% and chance gives 50%. Those cases rest on seven slabs, and no other ligand or sort of surface was tested. With two or more ligands on the atom, one search alone can miss a far lower form. "], "members": [{"member": "1", "note": "[Fe's share of the crystal] + Hhfac → FeCl(hfac) + HCl. Its own record lists a doubt.", "r²SCAN+rVV10": 1.71, "HSE06-D3(BJ)": 1.99, "rev-vdW-DF2": 1.5, "RPBE": 0.5}, {"member": "2", "note": "[Fe's share of the crystal] + 2 Hhfac → Fe(hfac)₂ + 2 HCl. Its own record lists a doubt.", "r²SCAN+rVV10": 1.2, "HSE06-D3(BJ)": 1.65, "rev-vdW-DF2": 1.08, "RPBE": 0.28}], "agreement": {"margin": 0.03, "all methods but RPBE": {"on_each_member's_sign": {"agree": 2, "disagree": 0}, "on_each_pair's_order": {"agree": 1, "disagree": 0}}, "all methods": {"on_each_member's_sign": {"agree": 2, "disagree": 0}, "on_each_pair's_order": {"agree": 1, "disagree": 0}}, "HSE06-D3(BJ) against r²SCAN+rVV10": {"on_each_member's_sign": {"agree": 2, "disagree": 0}, "on_each_pair's_order": {"agree": 1, "disagree": 0}, "mean_difference": 0.365, "mean_absolute_difference_as_percent_of_the_mean_size": 25.1, "mean_absolute_difference_in_changes_between_members_as_percent_of_their_mean_size": 33.3}, "rev-vdW-DF2 against r²SCAN+rVV10": {"on_each_member's_sign": {"agree": 2, "disagree": 0}, "on_each_pair's_order": {"agree": 1, "disagree": 0}, "mean_difference": -0.165, "mean_absolute_difference_as_percent_of_the_mean_size": 11.3, "mean_absolute_difference_in_changes_between_members_as_percent_of_their_mean_size": 17.6}, "RPBE against r²SCAN+rVV10": {"on_each_member's_sign": {"agree": 2, "disagree": 0}, "on_each_pair's_order": {"agree": 1, "disagree": 0}, "mean_difference": -1.06, "mean_absolute_difference_as_percent_of_the_mean_size": 73.2, "mean_absolute_difference_in_changes_between_members_as_percent_of_their_mean_size": 56.9}}}]}